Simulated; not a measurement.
{"material": "Bi(0001) on C(111) (diamond structure)", "family": "metal films on covalent crystals", "design": {"metal": "Bi(0001)", "substrate": "diamond(111)"}, "interface": "Bi(0001) on C(111) (diamond structure)", "metal_structure": "α-arsenic", "model": "A clean film on a clean face, at 0 K. It is strained to a common cell with at least six of its atoms to a layer, and never to a smaller one or a multiple of that, even where the two lattices match, so it usually meets the face at many different sites. The work of adhesion is the work to part them, or twice the metal's surface energy if that is less. The contact angle follows from it by the Young–Dupré equation.", "method": "r²SCAN+rVV10 with PAW, in the DFT code. The learned potential PET-MAD searched for the face's reconstruction and the film's placing, and DFT relaxed the lowest that it found, with the ceramic's lower half held and the film's outer layers rigid. There is no dipole correction. The ceramic's surface energy is for a slab 32 Å thick, with four times the layers of the one under the film and all its atoms free, by r²SCAN+rVV10, with its own PAW datasets and a smooth cutoff centred on 450 eV, with a dipole correction and 0.05 eV of smearing. A slab half as thick gives the same within 1%. Each material's crystal, the ceramic's surface energy and the metal's were calculated once beforehand, and aren't among this design's timed runs. The crystals are from the DFT code, and a surface energy whose method isn't given above is from the DFT code.", "check_against_measurements": {"summary": "This method failed its check. The work of adhesion was compared with published wetting, mostly read at second hand. Nearly all is of liquid drops, whose works were divided by 0.78, the median ratio of the liquids' measured tensions to the calculated surface energies. On 27 pairs, changes were 0.65 J/m² off, where 0.45 was allowed and predicting none gives 0.61, and the values were 0.7 J/m² too high on average, perhaps because the measured faces were oxidised. Changes of metal on one crystal were 0.44 off, against 0.70, and changes of crystal 0.92, against 0.36. The angle was not scored, and the height and the barrier are unchecked. Only six of the listed crystals were compared, and no film of Sb, Bi or a compound.", "properties": {}}, "warnings": ["There is no spin–orbit coupling, which weakens the bonds of metallic bismuth, and lowers the conduction edge of a compound of lead or bismuth."], "caution": "Some of these results are doubtful; see the notes after them.", "work_of_adhesion_J_per_m2": 0.34, "work_to_part_J_per_m2": 0.34, "work_to_part_before_sides_relax_J_per_m2": 0.34, "work_to_part_by_PET_MAD_J_per_m2": 0.07, "given_back_as_sides_relax_J_per_m2": {"film": 0.0, "ceramic": 0.0}, "contact_angle_degrees": 86, "metal_surface_energy_J_per_m2": 0.31, "ceramic_surface_energy_mean_of_both_faces_J_per_m2": 4.15, "first_layer_above_highest_ceramic_atom_angstrom": 3.16, "first_layer_to_nearest_ceramic_atom": {"Bi–C": {"least_angstrom": 3.21, "mean_angstrom": 3.34, "film_atoms": 7, "film_atoms_near_the_least": 7, "near_means_within_angstrom": 0.35}}, "in_the_top_angstrom_of_a_cell_of_the_bare_face": "4 C", "area_angstrom2": 120.6, "film_principal_strains": [0.0336, -0.0582], "angle_as_laid_between_film_shortest_in_plane_bond_and_face_shortest_repeat_degrees": 25.3, "k_mesh": [6, 1, 1], "electron_barrier_with_HSE06_edges_eV": 3.64, "ceramic_HSE06_gap_on_its_mesh_eV": 5.33, "barrier_range_over_the_middle_atoms_eV": 0.25, "barrier_definition": "The bulk's HSE06 conduction edge, lined up on the electrostatic potential at the slab's middle atoms, less the slab's r²SCAN+rVV10 Fermi level. The range is the span of those atoms' line-ups. That span is between single sites of a thin, relaxed slab, and isn't the mean's error. In 173 test designs the innermost atoms alone moved the mean by at most about 0.25 eV.", "crystals": ["Bi is indexed in R-3m, with a = 4.521 Å, c = 12.034 Å, as DFT relaxed it. It started from the Crystallography Open Database's entry 9009658, which PET-MAD relaxed first."], "structure_relaxed_by_PET_MAD": {"cell_angstrom": [[3.774, -2.179, 0.0], [13.838, 23.967, 0.0], [0.0, 0.0, 31.257]], "elements": ["C", "C", "C", "C", "C", "C", "C", "C", "C", "C", "C", "C", "C", "C", "C", "C", "C", "C", "C", "C", "C", "C", "C", "C", "C", "C", "C", "C", "C", "C", "C", "C", "C", "C", "C", "C", "C", "C", "C", "C", "C", "C", "C", "C", "C", "C", "C", "C", "C", "C", "C", "C", "C", "C", "C", "C", "C", "C", "C", "C", "C", "C", "C", "C", "C", "C", "C", "C", "C", "C", "C", "C", "C", "C", "C", "C", "C", "C", "C", "C", "C", "C", "C", "C", "C", "C", "C", "C", "C", "C", "C", "C", "C", "C", "C", "C", "C", "C", "C", "C", "C", "C", "C", "C", "C", "C", "C", "C", "C", "C", "C", "C", "C", "C", "C", "C", "C", "C", "C", "C", "C", "C", "C", "C", "C", "C", "C", "C", "C", "C", "C", "C", "C", "C", "C", "C", "C", "C", "C", "C", "C", "C", "C", "C", "C", "C", "C", "C", "C", "C", "C", "C", "C", "C", "C", "C", "C", "C", "C", "C", "C", "C", "C", "C", "C", "C", "C", "C", "C", "C", "C", "C", "C", "C", "C", "C", "Bi", "Bi", "Bi", "Bi", "Bi", "Bi", "Bi", "Bi", "Bi", "Bi", "Bi", "Bi", "Bi", "Bi", "Bi", "Bi", "Bi", "Bi", "Bi", "Bi", "Bi", "Bi", "Bi", "Bi", "Bi", "Bi", "Bi", "Bi", "Bi", "Bi", "Bi", "Bi", "Bi", "Bi", "Bi", "Bi", "Bi", "Bi", "Bi", "Bi", "Bi", "Bi"], "positions_angstrom": [[3.088, 1.123, 5.502], [4.346, 3.302, 5.502], [5.604, 5.48, 5.502], [6.862, 7.659, 5.502], [8.12, 9.838, 5.502], [9.378, 12.017, 5.502], [10.636, 14.196, 5.502], [11.894, 16.375, 5.502], [13.152, 18.554, 5.502], [14.41, 20.732, 5.502], [1.83, -1.056, 5.502], [1.926, 3.247, 6.195], [3.184, 5.425, 6.195], [4.442, 7.604, 6.195], [5.7, 9.783, 6.195], [6.958, 11.962, 6.195], [8.216, 14.141, 6.195], [9.474, 16.32, 6.195], [10.732, 18.499, 6.195], [11.99, 20.677, 6.195], [13.248, 22.856, 6.195], [0.668, 1.068, 6.195], [1.863, 0.378, 5.5], [3.121, 2.557, 5.5], [4.379, 4.736, 5.5], [5.637, 6.915, 5.5], [6.895, 9.094, 5.5], [8.153, 11.272, 5.5], [9.411, 13.451, 5.5], [10.669, 15.63, 5.5], [11.927, 17.809, 5.5], [13.185, 19.988, 5.5], [14.443, 22.167, 5.5], [4.274, 0.439, 6.2], [5.532, 2.618, 6.2], [6.79, 4.796, 6.2], [8.048, 6.975, 6.2], [9.306, 9.154, 6.2], [10.564, 11.333, 6.2], [11.822, 13.512, 6.2], [13.08, 15.691, 6.2], [14.338, 17.87, 6.2], [15.596, 20.048, 6.2], [3.016, -1.74, 6.2], [1.195, 0.762, 7.734], [2.453, 2.941, 7.734], [3.711, 5.12, 7.734], [4.969, 7.299, 7.734], [6.227, 9.478, 7.734], [7.485, 11.657, 7.734], [8.743, 13.836, 7.734], [10.001, 16.015, 7.734], [11.259, 18.193, 7.734], [12.517, 20.372, 7.734], [13.775, 22.551, 7.734], [3.811, 0.705, 7.754], [5.069, 2.884, 7.754], [6.327, 5.063, 7.754], [7.585, 7.242, 7.754], [8.843, 9.421, 7.754], [10.101, 11.6, 7.754], [11.359, 13.778, 7.754], [12.617, 15.957, 7.754], [13.875, 18.136, 7.754], [15.132, 20.315, 7.754], [2.553, -1.474, 7.754], [0.0, 0.0, 8.259], [1.258, 2.179, 8.259], [2.516, 4.358, 8.259], [3.774, 6.537, 8.259], [5.032, 8.715, 8.259], [6.29, 10.894, 8.259], [7.548, 13.073, 8.259], [8.806, 15.252, 8.259], [10.064, 17.431, 8.259], [11.322, 19.61, 8.259], [12.58, 21.789, 8.259], [2.516, 0.0, 8.259], [3.774, 2.179, 8.259], [5.032, 4.358, 8.259], [6.29, 6.537, 8.259], [7.548, 8.715, 8.259], [8.806, 10.894, 8.259], [10.064, 13.073, 8.259], [11.322, 15.252, 8.259], [12.58, 17.431, 8.259], [13.838, 19.61, 8.259], [15.096, 21.789, 8.259], [-0.002, 0.002, 9.91], [1.256, 2.18, 9.91], [2.514, 4.359, 9.91], [3.771, 6.538, 9.91], [5.029, 8.717, 9.91], [6.287, 10.896, 9.91], [7.545, 13.075, 9.91], [8.803, 15.254, 9.909], [10.061, 17.433, 9.911], [11.319, 19.611, 9.91], [12.577, 21.79, 9.909], [2.509, 0.004, 9.743], [3.767, 2.183, 9.743], [5.025, 4.362, 9.743], [6.282, 6.541, 9.743], [7.54, 8.72, 9.743], [8.799, 10.899, 9.743], [10.056, 13.078, 9.743], [11.314, 15.257, 9.743], [12.573, 17.435, 9.743], [13.83, 19.614, 9.743], [15.088, 21.793, 9.742], [2.57, 1.421, 10.311], [3.828, 3.6, 10.309], [5.085, 5.779, 10.311], [6.343, 7.958, 10.31], [7.601, 10.138, 10.31], [8.859, 12.316, 10.311], [10.117, 14.495, 10.31], [11.375, 16.674, 10.312], [12.633, 18.853, 10.311], [13.891, 21.032, 10.308], [1.312, -0.757, 10.311], [4.983, 1.481, 10.338], [6.241, 3.66, 10.337], [7.498, 5.839, 10.336], [8.757, 8.018, 10.338], [10.014, 10.197, 10.337], [11.272, 12.376, 10.336], [12.53, 14.555, 10.337], [13.788, 16.734, 10.338], [15.046, 18.912, 10.337], [16.305, 21.091, 10.336], [3.725, -0.698, 10.336], [1.891, 1.812, 12.566], [3.149, 3.989, 12.557], [4.406, 6.174, 12.56], [5.666, 8.349, 12.572], [6.921, 10.527, 12.558], [8.18, 12.711, 12.559], [9.441, 14.886, 12.572], [10.694, 17.065, 12.562], [11.954, 19.246, 12.56], [13.214, 21.421, 12.561], [0.632, -0.365, 12.56], [4.496, 1.761, 11.869], [5.753, 3.941, 11.867], [7.01, 6.121, 11.869], [8.269, 8.298, 11.869], [9.526, 10.478, 11.866], [10.784, 12.657, 11.868], [12.042, 14.836, 11.87], [13.3, 17.015, 11.868], [14.559, 19.193, 11.868], [15.817, 21.372, 11.867], [3.237, -0.416, 11.868], [0.652, 1.075, 12.553], [1.913, 3.253, 12.556], [3.168, 5.433, 12.564], [4.425, 7.61, 12.552], [5.687, 9.792, 12.555], [6.94, 11.971, 12.564], [8.198, 14.146, 12.553], [9.46, 16.33, 12.553], [10.716, 18.508, 12.561], [11.975, 20.683, 12.552], [13.233, 22.865, 12.554], [3.077, 1.128, 11.862], [4.336, 3.306, 11.863], [5.592, 5.486, 11.862], [6.851, 7.665, 11.862], [8.109, 9.844, 11.863], [9.365, 12.023, 11.861], [10.625, 14.202, 11.863], [11.883, 16.382, 11.862], [13.14, 18.559, 11.862], [14.4, 20.738, 11.862], [1.819, -1.05, 11.86], [13.094, 17.211, 15.718], [9.528, 14.701, 15.762], [9.699, 10.036, 15.733], [6.067, 7.577, 15.733], [6.199, 2.953, 15.759], [2.615, 0.442, 15.727], [12.887, 21.905, 15.807], [11.83, 19.481, 17.372], [12.065, 14.832, 17.38], [8.442, 12.315, 17.374], [8.601, 7.676, 17.37], [4.946, 5.238, 17.391], [5.142, 0.544, 17.359], [15.422, 22.047, 17.414], [14.654, 19.64, 20.133], [11.06, 17.15, 20.133], [11.24, 12.481, 20.133], [7.646, 9.991, 20.133], [7.826, 5.322, 20.133], [4.231, 2.832, 20.133], [0.637, 0.342, 20.133], [13.516, 17.254, 21.746], [9.922, 14.763, 21.746], [10.102, 10.094, 21.746], [6.508, 7.604, 21.746], [6.687, 2.935, 21.746], [3.093, 0.445, 21.746], [13.337, 21.922, 21.746], [12.198, 19.536, 24.144], [12.378, 14.867, 24.144], [8.784, 12.377, 24.144], [8.964, 7.708, 24.144], [5.37, 5.218, 24.144], [5.549, 0.549, 24.144], [15.793, 22.026, 24.144], [14.654, 19.64, 25.757], [11.06, 17.15, 25.757], [11.24, 12.481, 25.757], [7.646, 9.991, 25.757], [7.826, 5.322, 25.757], [4.231, 2.832, 25.757], [0.637, 0.342, 25.757]]}, "structure_relaxed_by_DFT": {"cell_angstrom": [[3.774, -2.179, 0.0], [13.838, 23.967, 0.0], [0.0, 0.0, 31.257]], "elements": ["C", "C", "C", "C", "C", "C", "C", "C", "C", "C", "C", "C", "C", "C", "C", "C", "C", "C", "C", "C", "C", "C", "C", "C", "C", "C", "C", "C", "C", "C", "C", "C", "C", "C", "C", "C", "C", "C", "C", "C", "C", "C", "C", "C", "C", "C", "C", "C", "C", "C", "C", "C", "C", "C", "C", "C", "C", "C", "C", "C", "C", "C", "C", "C", "C", "C", "C", "C", "C", "C", "C", "C", "C", "C", "C", "C", "C", "C", "C", "C", "C", "C", "C", "C", "C", "C", "C", "C", "C", "C", "C", "C", "C", "C", "C", "C", "C", "C", "C", "C", "C", "C", "C", "C", "C", "C", "C", "C", "C", "C", "C", "C", "C", "C", "C", "C", "C", "C", "C", "C", "C", "C", "C", "C", "C", "C", "C", "C", "C", "C", "C", "C", "C", "C", "C", "C", "C", "C", "C", "C", "C", "C", "C", "C", "C", "C", "C", "C", "C", "C", "C", "C", "C", "C", "C", "C", "C", "C", "C", "C", "C", "C", "C", "C", "C", "C", "C", "C", "C", "C", "C", "C", "C", "C", "C", "C", "Bi", "Bi", "Bi", "Bi", "Bi", "Bi", "Bi", "Bi", "Bi", "Bi", "Bi", "Bi", "Bi", "Bi", "Bi", "Bi", "Bi", "Bi", "Bi", "Bi", "Bi", "Bi", "Bi", "Bi", "Bi", "Bi", "Bi", "Bi", "Bi", "Bi", "Bi", "Bi", "Bi", "Bi", "Bi", "Bi", "Bi", "Bi", "Bi", "Bi", "Bi", "Bi"], "positions_angstrom": [[3.088, 1.123, 5.502], [4.346, 3.302, 5.502], [5.604, 5.48, 5.502], [6.862, 7.659, 5.502], [8.12, 9.838, 5.502], [9.378, 12.017, 5.502], [10.636, 14.196, 5.502], [11.894, 16.375, 5.502], [13.152, 18.554, 5.502], [14.41, 20.732, 5.502], [1.83, -1.056, 5.502], [1.926, 3.247, 6.195], [3.184, 5.425, 6.195], [4.442, 7.604, 6.195], [5.7, 9.783, 6.195], [6.958, 11.962, 6.195], [8.216, 14.141, 6.195], [9.474, 16.32, 6.195], [10.732, 18.499, 6.195], [11.99, 20.677, 6.195], [13.248, 22.856, 6.195], [0.668, 1.068, 6.195], [1.863, 0.378, 5.5], [3.121, 2.557, 5.5], [4.379, 4.736, 5.5], [5.637, 6.915, 5.5], [6.895, 9.094, 5.5], [8.153, 11.272, 5.5], [9.411, 13.451, 5.5], [10.669, 15.63, 5.5], [11.927, 17.809, 5.5], [13.185, 19.988, 5.5], [14.443, 22.167, 5.5], [4.274, 0.439, 6.2], [5.532, 2.618, 6.2], [6.79, 4.796, 6.2], [8.048, 6.975, 6.2], [9.306, 9.154, 6.2], [10.564, 11.333, 6.2], [11.822, 13.512, 6.2], [13.08, 15.691, 6.2], [14.338, 17.87, 6.2], [15.596, 20.048, 6.2], [3.016, -1.74, 6.2], [1.195, 0.762, 7.734], [2.453, 2.941, 7.734], [3.711, 5.12, 7.734], [4.969, 7.299, 7.734], [6.227, 9.478, 7.734], [7.485, 11.657, 7.734], [8.743, 13.836, 7.734], [10.001, 16.015, 7.734], [11.259, 18.193, 7.734], [12.517, 20.372, 7.734], [13.775, 22.551, 7.734], [3.811, 0.705, 7.754], [5.069, 2.884, 7.754], [6.327, 5.063, 7.754], [7.585, 7.242, 7.754], [8.843, 9.421, 7.754], [10.101, 11.6, 7.754], [11.359, 13.778, 7.754], [12.617, 15.957, 7.754], [13.875, 18.136, 7.754], [15.132, 20.315, 7.754], [2.553, -1.474, 7.754], [0.0, 0.0, 8.259], [1.258, 2.179, 8.259], [2.516, 4.358, 8.259], [3.774, 6.537, 8.259], [5.032, 8.715, 8.259], [6.29, 10.894, 8.259], [7.548, 13.073, 8.259], [8.806, 15.252, 8.259], [10.064, 17.431, 8.259], [11.322, 19.61, 8.259], [12.58, 21.789, 8.259], [2.516, 0.0, 8.259], [3.774, 2.179, 8.259], [5.032, 4.358, 8.259], [6.29, 6.537, 8.259], [7.548, 8.715, 8.259], [8.806, 10.894, 8.259], [10.064, 13.073, 8.259], [11.322, 15.252, 8.259], [12.58, 17.431, 8.259], [13.838, 19.61, 8.259], [15.096, 21.789, 8.259], [-0.002, 0.001, 9.906], [1.256, 2.18, 9.906], [2.514, 4.358, 9.906], [3.772, 6.538, 9.906], [5.03, 8.717, 9.906], [6.288, 10.895, 9.906], [7.546, 13.074, 9.906], [8.803, 15.254, 9.906], [10.062, 17.432, 9.906], [11.32, 19.611, 9.906], [12.577, 21.79, 9.905], [2.51, 0.004, 9.74], [3.768, 2.182, 9.74], [5.026, 4.361, 9.74], [6.283, 6.54, 9.74], [7.541, 8.719, 9.74], [8.799, 10.898, 9.74], [10.057, 13.077, 9.74], [11.315, 15.256, 9.74], [12.573, 17.434, 9.74], [13.831, 19.613, 9.739], [15.089, 21.793, 9.739], [2.573, 1.419, 10.315], [3.832, 3.598, 10.314], [5.089, 5.777, 10.314], [6.346, 7.956, 10.315], [7.605, 10.135, 10.315], [8.862, 12.314, 10.314], [10.12, 14.493, 10.314], [11.378, 16.672, 10.315], [12.636, 18.85, 10.314], [13.895, 21.029, 10.313], [1.315, -0.759, 10.314], [4.981, 1.481, 10.339], [6.239, 3.66, 10.338], [7.496, 5.84, 10.338], [8.754, 8.018, 10.339], [10.013, 10.197, 10.339], [11.27, 12.377, 10.338], [12.528, 14.556, 10.338], [13.786, 16.734, 10.339], [15.044, 18.913, 10.338], [16.302, 21.092, 10.337], [3.723, -0.697, 10.338], [1.892, 1.811, 12.564], [3.148, 3.987, 12.553], [4.405, 6.173, 12.558], [5.665, 8.349, 12.564], [6.921, 10.526, 12.561], [8.18, 12.71, 12.559], [9.438, 14.887, 12.558], [10.694, 17.066, 12.562], [11.955, 19.244, 12.561], [13.212, 21.421, 12.55], [0.631, -0.365, 12.559], [4.503, 1.756, 11.86], [5.761, 3.936, 11.86], [7.018, 6.116, 11.86], [8.276, 8.294, 11.861], [9.535, 10.473, 11.86], [10.791, 12.652, 11.859], [12.05, 14.832, 11.86], [13.31, 17.01, 11.86], [14.566, 19.188, 11.859], [15.824, 21.368, 11.859], [3.246, -0.421, 11.86], [0.659, 1.072, 12.564], [1.92, 3.249, 12.563], [3.176, 5.43, 12.561], [4.431, 7.606, 12.56], [5.693, 9.788, 12.565], [6.948, 11.967, 12.568], [8.206, 14.142, 12.557], [9.466, 16.327, 12.56], [10.722, 18.504, 12.568], [11.983, 20.679, 12.558], [13.241, 22.862, 12.555], [3.081, 1.126, 11.851], [4.34, 3.303, 11.851], [5.597, 5.484, 11.851], [6.854, 7.663, 11.851], [8.113, 9.841, 11.852], [9.37, 12.02, 11.851], [10.628, 14.2, 11.851], [11.886, 16.379, 11.852], [13.144, 18.557, 11.851], [14.404, 20.735, 11.85], [1.823, -1.052, 11.851], [13.226, 17.223, 15.689], [9.676, 14.688, 15.756], [9.774, 10.084, 15.708], [6.248, 7.55, 15.696], [6.324, 2.947, 15.761], [2.801, 0.416, 15.68], [13.026, 21.89, 15.804], [11.96, 19.467, 17.37], [12.226, 14.834, 17.364], [8.523, 12.344, 17.373], [8.784, 7.657, 17.333], [5.096, 5.251, 17.387], [5.32, 0.496, 17.342], [15.582, 22.053, 17.401], [14.604, 19.659, 19.924], [11.01, 17.169, 19.924], [11.19, 12.5, 19.924], [7.596, 10.01, 19.924], [7.775, 5.341, 19.924], [4.181, 2.851, 19.924], [0.587, 0.361, 19.924], [13.466, 17.273, 21.536], [9.872, 14.783, 21.536], [10.052, 10.114, 21.536], [6.457, 7.624, 21.536], [6.637, 2.955, 21.536], [3.043, 0.465, 21.536], [13.286, 21.942, 21.536], [12.148, 19.556, 23.935], [12.328, 14.887, 23.935], [8.734, 12.396, 23.935], [8.913, 7.728, 23.935], [5.319, 5.237, 23.935], [5.499, 0.568, 23.935], [15.742, 22.046, 23.935], [14.604, 19.659, 25.548], [11.01, 17.169, 25.548], [11.19, 12.5, 25.548], [7.596, 10.01, 25.548], [7.775, 5.341, 25.548], [4.181, 2.851, 25.548], [0.587, 0.361, 25.548]]}, "notes_on_the_results": {"warnings": ["The film lies on a thinner slab than the surface energy is for, and wasn't tried on a thicker one."]}, "run_times": ["search of a film's placings with PET-MAD (218 atoms): 124 s on 16 vCPUs (AMD EPYC).", "r²SCAN+rVV10 relaxation of a slab, 5 runs (42 to 218 atoms): 33 to 507 s each on 16 vCPUs (AMD EPYC, Intel Xeon).", "r²SCAN+rVV10 relaxation of a joined cell (218 atoms): 324 s on 16 vCPUs (AMD EPYC).", "r²SCAN+rVV10 relaxation of a bare slab, 2 runs (176 atoms): 154 to 203 s each on 16 vCPUs (Intel Xeon).", "r²SCAN+rVV10 relaxation of a bare film in the DFT code, 2 runs (42 atoms): 27 to 45 s each on 16 vCPUs (AMD EPYC).", "r²SCAN+rVV10 single point of a crystal (2 atoms): 4 s on 16 vCPUs (AMD EPYC).", "HSE06 single point of a crystal (2 atoms): 4 s on 16 vCPUs (AMD EPYC).", "r²SCAN+rVV10 single point of a joined cell (218 atoms): 58 s on 16 vCPUs (AMD EPYC)."]}